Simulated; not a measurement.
{"formula": "AuZnIn2", "space_group": "Amm2", "property": "Bader charges", "method": {"name": "r²SCAN, with Bader's analysis of the density", "program": "our DFT code", "known_error": "In our tests on over 100 crystals, our DFT code's and VASP's mean charges of an element differed by 0.01 e in the median, and by about 0.3 e at most, in perchlorates, where our DFT code's match a calculation with all the electrons."}, "notes": ["A Bader charge is not an oxidation state: in a salt it's usually smaller, and in an alloy it also counts how the atoms share the space.", "Our own script averages the atoms' charges, and gives any maximum of the density on a bond between two like atoms of a non-metal or metalloid to those atoms.", "Electrons between the atoms, as in an electride, count as an atom's unless the density has a maximum there.", "The values leave out spin–orbit coupling."], "values": {"mean_charges_e": {"Au": -0.97, "Zn": 0.02, "In": 0.48}, "mean_basin_volumes_Å3": {"Au": 24.3, "Zn": 16.4, "In": 21.2}}, "structure": {"cell": {"a": 4.263, "b": 3.893, "c": 10.016}, "sites": [["Au", "2a", 0, 0, 0], ["Zn", "2b", 0.5, 0, 0.155], ["In", "2a", 0, 0, 0.7207], ["In", "2b", 0.5, 0, 0.4268]], "relaxed_in": "r²SCAN", "starting_structure": "a calculated one from the Alexandria database"}, "ground_state": {"method": "r²SCAN", "program": "our DFT code", "energy_above_hull_meV_per_atom": 92, "magnetic_order": "none"}, "notes_on_the_results": {"notes": ["The remaining notes are on the crystal's structure and ground state.", "The crystal's relaxation began in space group Pm with 4 atoms in the primitive cell, and ended within 0.03 Å of the higher symmetry of space group Amm2."]}, "run_times": {"this_property": ["Our DFT code, r²SCAN single point with Bader charges (4 atoms, 2,574 k-points): 17 s on 16 vCPUs (AMD EPYC)."]}}